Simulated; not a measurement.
{"material": "amorphous SiO₂/largely crystalline HfO₂ with an oxide layer of 50% La and 50% Pm", "family": "dipole layers between amorphous silica and largely crystalline hafnia", "design": {"dopant": "La", "codopant": "Pm", "share": 50}, "added_cations_1e14_per_cm2": {"La": 3.63, "Pm": 3.63}, "method": "Learned potentials made this structure. NEP89 quenched the two films, and PET-MAD relaxed them, and then, with every mass set to 25 u, melted the middle of the stack at 5000 K, held it at 3200 K for 4.5 ps, cooled it to 1400 K in 9 ps and then to 100 K, and relaxed it. r²SCAN in our DFT code at 500 eV (PAW, Γ point, dipole correction) then relaxed it for up to 12 steps, towards 0.12 eV/Å. Atoms tagged 0 stayed where the potentials put them, and those tagged 2 moved as one body. The undoped stacks' and crystalline oxides' values were calculated beforehand in our DFT code, with the same PAW files. A threshold shift is the vacuum step of a blank, which is the same stack with a layer of HfO₂, less this stack's. The learned potential is poor for open 4f shells, so it melted La in place of Pm, and only the DFT relaxation tells the two apart. There Pm is trivalent, with its 4f electrons held in the core, so their levels are left out of the gap.", "check_against_measurements": "This method missed its check: for six elements, differences between mean shifts were 0.32 V off, where 0.25 was allowed and predicting no change gives 0.44. That supports a large change's direction, and not its size. The other quantities are unchecked. No measured shift was compared for Pm.", "limits": "There is no silicon channel, gate metal or fixed charge, and the layer was put at the interface by hand. The potentials have no explicit long-range electrostatics. PET-MAD's energies favour large dipoles more than r²SCAN's do, so it probably exaggerates differences between layers. The slab's free faces can set its gap. The melt's height is fixed by an assumed volume for each oxide, which the added thickness mostly repeats.", "note": "This is one small glass. Its step scatters from glass to glass by 0.6 to 1.2 V, depending on the layer, so only the mean of many is a prediction. A state's shares are as our DFT code divides it among the atoms, and another division would give other shares.", "caution": "Some of these results are doubtful; see the notes after them.", "zero_of_the_shifts": "The blank only adds HfO₂ to HfO₂, which should shift nothing, yet its vacuum step lies 0.26 ± 0.05 V from that of the stack with no layer, for an unknown cause. So the zero of these shifts is unsure by about that much, and those from the blank were mostly more negative than the measured ones.", "threshold_shift_of_all_cells_V": {"mean": -0.675, "standard_error": 0.064, "cells": 128, "mean_from_the_stack_with_no_layer": -0.411}, "r2SCAN": {"vacuum_step_hafnia_less_silica_eV": -0.028, "slab_gap_eV": 3.863, "highest_filled_state_shares": {"O": 0.95, "Si": 0.0, "Hf": 0.05, "La": 0.0, "Pm": 0.0}, "lowest_empty_state_shares": {"O": 0.45, "Si": 0.01, "Hf": 0.27, "La": 0.24, "Pm": 0.03}, "threshold_shift_V": -1.311, "largest_force_left_eV_per_angstrom": 0.733, "dopants": {"La": {"effective_coordination_number": 5.79, "oxygen_bond_angstrom": 2.434, "share_of_its_oxygens_on_Si": 0.32, "share_of_its_oxygens_on_Hf": 0.59}, "Pm": {"effective_coordination_number": 5.45, "oxygen_bond_angstrom": 2.342, "share_of_its_oxygens_on_Si": 0.25, "share_of_its_oxygens_on_Hf": 0.62}}, "Si_O_Si_bridges": 44, "oxygens_on_one_Si": 8, "O_O_bonds": 0}, "structure_from_the_learned_potentials": {"cell_angstrom": [10.5, 10.5, 30.0], "elements": "O Si O O O O Si O O O Si O O O Si O O Si O Si O Si O O O Si O Si Si O Si Si O O O O Si O O O O O Si O O O O O Si Si Si Si O O O O O O O O Si O O Si Si Si O O Si O Si O Hf O O O Hf Hf Hf O O O Hf Hf O O O Hf Hf O O Hf O O O O Hf O O Hf Hf Hf O O O O O O Hf O Hf O O O O O Hf O Hf Hf O Hf O Hf O O O O O O Hf O Hf O O O O O Hf Hf O O O O La O O O O O O La O Pm O O Pm O Pm Pm O La O La", "tags": "10101111011001011011101010001011110111000010000100101010010000010110110022222221112212211212111112211222112221112121212121212121221122121211121111111111111111111111", "positions_angstrom": [[7.029, 8.115, 18.7], [9.276, 6.598, 9.085], [1.394, 10.148, 10.572], [2.996, 5.014, 5.368], [7.231, 1.964, 11.569], [7.124, 8.489, 12.177], [9.154, 5.521, 11.835], [5.53, 10.302, 13.443], [1.563, 6.036, 7.099], [8.646, 6.373, 10.543], [0.967, 9.192, 11.786], [9.256, 2.443, 7.653], [2.486, 1.594, 9.093], [4.577, 8.248, 12.215], [8.118, 1.306, 7.542], [8.485, 10.359, 11.006], [4.427, 3.477, 11.81], [5.619, 5.34, 8.639], [3.492, 0.98, 11.389], [2.773, 0.35, 10.076], [9.771, 2.477, 10.921], [3.418, 9.474, 7.622], [3.017, 2.335, 13.63], [8.483, 7.932, 8.567], [0.818, 10.125, 13.156], [4.455, 5.193, 6.071], [5.246, 6.572, 5.709], [1.819, 4.564, 6.436], [3.301, 7.342, 12.734], [4.248, 5.209, 7.729], [10.366, 9.547, 14.387], [0.487, 3.506, 10.579], [10.02, 8.493, 11.57], [0.107, 4.913, 11.329], [0.328, 7.123, 9.032], [8.138, 4.264, 11.952], [5.706, 9.394, 12.123], [1.818, 3.006, 11.356], [0.644, 3.569, 8.94], [4.739, 2.2, 7.785], [10.146, 8.079, 6.658], [4.772, 8.794, 7.047], [8.627, 9.152, 12.067], [6.522, 4.073, 8.12], [7.016, 1.912, 6.508], [3.622, 9.763, 9.225], [6.17, 6.789, 8.167], [5.913, 10.308, 10.793], [5.922, 2.996, 7.029], [5.887, 7.631, 6.794], [7.214, 0.757, 10.492], [8.675, 8.676, 7.141], [0.465, 8.152, 14.951], [8.685, 10.321, 7.19], [1.57, 6.206, 17.315], [0.257, 4.085, 6.333], [2.465, 3.141, 6.957], [2.006, 8.033, 12.084], [2.119, 8.528, 7.476], [7.323, 1.287, 8.956], [10.026, 3.853, 7.786], [3.101, 0.407, 6.889], [5.366, 3.873, 5.769], [4.809, 5.074, 11.703], [0.922, 7.451, 7.538], [8.596, 2.723, 12.062], [5.742, 5.393, 12.969], [9.201, 5.213, 8.187], [3.183, 2.448, 12.037], [5.389, 5.34, 10.223], [3.167, 1.871, 7.637], [7.318, 8.254, 6.304], [9.8, 2.481, 23.102], [8.445, 9.485, 24.563], [3.194, 5.981, 24.572], [8.444, 5.98, 24.564], [9.813, 5.98, 23.095], [7.143, 4.228, 24.201], [9.812, 9.482, 23.094], [7.348, 5.894, 20.111], [8.368, 7.032, 16.329], [4.353, 9.344, 20.927], [1.898, 7.73, 24.202], [7.15, 7.731, 24.194], [7.591, 4.067, 18.196], [8.386, 0.745, 22.612], [5.995, 2.483, 24.63], [8.257, 0.698, 20.386], [3.365, 7.58, 20.507], [3.136, 4.223, 22.621], [1.492, 8.053, 20.087], [1.89, 0.733, 24.209], [5.652, 1.646, 15.864], [9.639, 7.805, 18.894], [4.458, 0.208, 18.021], [9.712, 9.547, 20.997], [3.728, 4.349, 20.339], [0.742, 2.481, 24.632], [5.665, 4.229, 22.817], [5.125, 10.325, 15.377], [2.587, 0.232, 17.42], [4.56, 5.981, 23.1], [0.417, 4.228, 22.819], [6.005, 5.986, 24.622], [2.208, 1.955, 16.592], [6.948, 0.354, 18.687], [3.149, 7.733, 22.618], [5.664, 0.735, 22.818], [4.548, 2.482, 23.109], [1.31, 9.085, 17.435], [0.349, 9.479, 19.305], [3.255, 9.573, 15.805], [6.006, 9.48, 24.624], [9.746, 6.056, 20.94], [5.675, 7.733, 22.806], [4.364, 7.822, 18.748], [7.143, 0.734, 24.201], [1.863, 0.327, 19.311], [4.56, 9.483, 23.102], [8.199, 7.68, 20.459], [3.186, 2.484, 24.59], [2.052, 7.757, 16.016], [8.387, 4.222, 22.613], [8.495, 4.163, 20.127], [0.753, 5.985, 24.626], [9.461, 0.306, 18.742], [3.194, 9.484, 24.574], [7.304, 2.494, 20.261], [0.416, 0.735, 22.818], [3.135, 0.745, 22.623], [2.094, 4.022, 17.129], [4.822, 4.401, 18.736], [1.892, 4.228, 24.208], [8.437, 2.483, 24.581], [8.88, 9.359, 13.696], [0.427, 7.732, 22.809], [4.155, 2.512, 20.949], [8.4, 7.733, 22.608], [5.587, 9.444, 19.325], [0.547, 6.247, 19.364], [2.288, 3.421, 19.068], [0.752, 9.478, 24.625], [6.644, 5.024, 15.665], [3.676, 4.445, 16.129], [7.103, 6.909, 14.3], [9.044, 6.314, 13.216], [7.116, 9.465, 20.797], [4.616, 6.054, 21.02], [3.171, 7.225, 14.348], [9.18, 2.388, 13.512], [0.538, 3.897, 15.864], [1.744, 1.912, 20.84], [10.261, 0.152, 15.527], [5.089, 3.63, 14.609], [2.208, 5.726, 20.293], [10.042, 4.63, 18.732], [6.073, 6.099, 17.959], [9.809, 2.431, 20.926], [5.898, 2.363, 18.283], [9.001, 4.849, 16.496], [6.382, 8.969, 15.888], [0.774, 2.091, 14.472], [3.436, 5.913, 11.974], [8.39, 9.243, 17.065]]}, "structure_after_r2SCAN": {"cell_angstrom": [10.5, 10.5, 30.0], "elements": "O Si O O O O Si O O O Si O O O Si O O Si O Si O Si O O O Si O Si Si O Si Si O O O O Si O O O O O Si O O O O O Si Si Si Si O O O O O O O O Si O O Si Si Si O O Si O Si O Hf O O O Hf Hf Hf O O O Hf Hf O O O Hf Hf O O Hf O O O O Hf O O Hf Hf Hf O O O O O O Hf O Hf O O O O O Hf O Hf Hf O Hf O Hf O O O O O O Hf O Hf O O O O O Hf Hf O O O O La O O O O O O La O Pm O O Pm O Pm Pm O La O La", "tags": "10101111011001011011101010001011110111000010000100101010010000010110110022222221112212211212111112211222112221112121212121212121221122121211121111111111111111111111", "positions_angstrom": [[7.521, 7.949, 18.359], [9.276, 6.598, 9.085], [1.28, 10.086, 10.305], [2.996, 5.014, 5.368], [7.34, 1.714, 11.69], [7.145, 8.268, 11.855], [9.03, 5.367, 11.742], [5.606, 9.874, 13.28], [1.563, 6.036, 7.099], [8.617, 6.351, 10.523], [0.94, 9.061, 11.49], [9.256, 2.443, 7.653], [2.486, 1.594, 9.093], [4.591, 8.042, 11.72], [8.118, 1.306, 7.542], [8.52, 10.2, 10.758], [4.416, 3.337, 11.33], [5.619, 5.34, 8.639], [3.381, 0.844, 11.382], [2.699, 0.305, 10.022], [9.819, 2.343, 11.033], [3.418, 9.474, 7.622], [3.226, 2.397, 13.482], [8.483, 7.932, 8.567], [0.823, 10.015, 12.835], [4.455, 5.193, 6.071], [5.246, 6.572, 5.709], [1.819, 4.564, 6.436], [3.306, 7.238, 12.352], [4.248, 5.209, 7.729], [10.36, 9.488, 14.057], [0.469, 3.427, 10.589], [10.022, 8.308, 11.352], [0.028, 4.826, 11.308], [0.328, 7.123, 9.032], [8.013, 4.125, 11.575], [5.724, 9.171, 11.852], [1.787, 2.931, 11.387], [0.644, 3.569, 8.94], [4.739, 2.2, 7.785], [10.146, 8.079, 6.658], [4.772, 8.794, 7.047], [8.621, 8.971, 11.796], [6.522, 4.073, 8.12], [7.016, 1.912, 6.508], [3.622, 9.763, 9.225], [6.17, 6.789, 8.167], [5.931, 10.244, 10.651], [5.922, 2.996, 7.029], [5.887, 7.631, 6.794], [7.256, 0.668, 10.454], [8.675, 8.676, 7.141], [0.459, 8.133, 14.696], [8.685, 10.321, 7.19], [1.685, 6.332, 16.832], [0.257, 4.085, 6.333], [2.465, 3.141, 6.957], [2.026, 7.934, 11.68], [2.119, 8.528, 7.476], [7.323, 1.287, 8.956], [10.026, 3.853, 7.786], [3.101, 0.407, 6.889], [5.366, 3.873, 5.769], [4.752, 4.92, 11.558], [0.922, 7.451, 7.538], [8.57, 2.705, 12.077], [5.574, 5.183, 12.898], [9.201, 5.213, 8.187], [3.244, 2.384, 11.896], [5.494, 5.402, 10.212], [3.167, 1.871, 7.637], [7.318, 8.254, 6.304], [10.32, 2.272, 22.65], [8.965, 9.276, 24.111], [3.715, 5.772, 24.12], [8.965, 5.772, 24.112], [10.333, 5.771, 22.643], [7.664, 4.02, 23.75], [10.333, 9.274, 22.642], [7.986, 5.666, 19.592], [8.459, 6.773, 15.956], [4.883, 9.122, 20.45], [2.418, 7.522, 23.75], [7.67, 7.523, 23.742], [8.404, 3.931, 17.472], [8.907, 0.536, 22.16], [6.515, 2.274, 24.178], [8.759, 0.564, 19.95], [3.927, 7.347, 20.0], [3.657, 4.015, 22.169], [2.006, 7.836, 19.72], [2.41, 0.524, 23.758], [5.983, 1.685, 15.4], [10.129, 7.694, 18.471], [4.954, 0.139, 17.445], [10.154, 9.294, 20.584], [4.387, 4.077, 19.722], [1.263, 2.272, 24.18], [6.186, 4.02, 22.366], [5.416, 10.287, 15.215], [2.959, 0.245, 17.131], [5.081, 5.773, 22.648], [0.937, 4.02, 22.367], [6.525, 5.778, 24.17], [2.258, 1.844, 16.235], [7.488, 0.189, 18.19], [3.669, 7.525, 22.166], [6.185, 0.526, 22.366], [5.069, 2.274, 22.657], [1.589, 9.184, 17.034], [0.872, 9.33, 18.994], [3.518, 9.59, 15.478], [6.526, 9.271, 24.172], [10.321, 5.834, 20.471], [6.196, 7.524, 22.354], [4.919, 7.661, 18.25], [7.664, 0.525, 23.749], [2.444, 0.074, 19.054], [5.08, 9.274, 22.65], [8.707, 7.549, 20.045], [3.706, 2.275, 24.138], [2.19, 7.802, 15.643], [8.908, 4.013, 22.161], [9.184, 3.968, 19.545], [1.274, 5.776, 24.174], [10.009, 0.171, 18.396], [3.714, 9.276, 24.122], [7.901, 2.387, 19.64], [0.937, 0.527, 22.367], [3.656, 0.536, 22.171], [2.07, 3.819, 16.95], [5.604, 4.049, 18.238], [2.412, 4.02, 23.756], [8.957, 2.274, 24.129], [8.866, 9.225, 13.404], [0.948, 7.523, 22.357], [4.726, 2.326, 20.564], [8.92, 7.525, 22.156], [6.065, 9.321, 18.843], [1.071, 6.154, 18.873], [2.959, 2.948, 18.622], [1.273, 9.27, 24.173], [6.659, 4.979, 15.393], [3.649, 4.465, 16.042], [6.878, 6.971, 14.186], [8.846, 5.948, 13.221], [7.595, 9.349, 20.344], [5.127, 5.817, 20.543], [3.257, 7.242, 13.956], [9.117, 2.818, 13.582], [0.708, 3.802, 15.431], [2.332, 1.791, 20.497], [10.224, 0.144, 15.134], [4.985, 3.624, 14.622], [2.928, 5.51, 19.278], [10.944, 4.3, 18.357], [6.743, 5.914, 17.648], [10.318, 2.233, 20.478], [6.769, 2.26, 17.598], [9.051, 4.66, 15.316], [6.683, 8.932, 15.716], [0.917, 2.006, 14.195], [3.353, 5.74, 11.717], [8.88, 9.02, 16.745]]}, "notes_on_the_results": {"known_limit": "Where our DFT code holds a lanthanide's 4f shell in the core, it uses pslibrary's PAW files with an added f projector. That projector was set by agreement with VASP, so a repeat in VASP isn't wholly independent. "}, "run_times": ["melt and quench of 2 cells with the learned potential PET-MAD, 64 runs (164 atoms): 2,078 to 4,706 s each on 4 vCPUs (AMD EPYC, Intel Xeon).", "r²SCAN relaxation in our DFT code, 128 runs (164 atoms): 149 to 1,070 s each on 16 vCPUs (AMD EPYC, Intel Xeon).", "HSE06 single point in our DFT code, 4 runs (164 atoms): 526 to 915 s each on 16 vCPUs (AMD EPYC, Intel Xeon)."]}